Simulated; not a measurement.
{"formula": "Co3(C8H6O4N)2(N3)4·4H2O", "space_group": "P-1", "property": "a calculation that gave no result", "of": {"calculation": "a calculation of field gradients", "settings": {"element": "Co", "spin_orbit": false}}, "method": {"name": "a calculation of field gradients, for the crystal as relaxed in r²SCAN+rVV10", "program": "dft"}, "notes": ["The remaining notes are on the crystal's structure and ground state.", "r²SCAN makes azides too stable beside N₂. So an azide can seem stable though the real one would release energy by giving off N₂.", "Without a U, the gap in r²SCAN+rVV10 of a compound with moments on an open d shell can be several times too narrow.", "r²SCAN+rVV10 can choose the wrong magnetic order, or give one to a crystal that really has none."], "caution": "The crystal's structure or ground state is in some doubt; see the notes after the results.", "structure": {"cell": {"a": 8.348, "b": 8.762, "c": 9.898, "alpha": 105.59, "beta": 112.79, "gamma": 94.14}, "sites": [["Co", "1a", 0, 0, 0], ["Co", "2i", 0.0063, 0.0506, 0.6671], ["C", "2i", 0.1834, 0.3051, 0.9873], ["C", "2i", 0.2479, 0.8735, 0.8506], ["C", "2i", 0.2818, 0.4773, 0.0541], ["C", "2i", 0.3073, 0.5447, 0.9509], ["C", "2i", 0.3454, 0.5723, 0.2088], ["C", "2i", 0.3904, 0.7689, 0.8789], ["C", "2i", 0.432, 0.7313, 0.2547], ["C", "2i", 0.4547, 0.7922, 0.1475], ["O", "2i", 0.0259, 0.4522, 0.2815], ["O", "2i", 0.114, 0.2509, 0.0623], ["O", "2i", 0.1533, 0.7838, 0.4034], ["O", "2i", 0.1788, 0.2297, 0.8583], ["O", "2i", 0.1826, 0.89, 0.7191], ["O", "2i", 0.2168, 0.9377, 0.9647], ["N", "2i", 0.1359, 0.0277, 0.2301], ["N", "2i", 0.1562, 0.1186, 0.5501], ["N", "2i", 0.1862, 0.2561, 0.5567], ["N", "2i", 0.2195, 0.3898, 0.5648], ["N", "2i", 0.291, 0.0893, 0.2935], ["N", "2i", 0.3908, 0.6984, 0.9976], ["N", "2i", 0.4389, 0.1484, 0.3515], ["H", "2i", 0.0617, 0.3803, 0.2084], ["H", "2i", 0.0778, 0.425, 0.3767], ["H", "2i", 0.1028, 0.6672, 0.3572], ["H", "2i", 0.2041, 0.8083, 0.5151], ["H", "2i", 0.2591, 0.4784, 0.8293], ["H", "2i", 0.3292, 0.523, 0.293], ["H", "2i", 0.3638, 0.672, 0.773], ["H", "2i", 0.4823, 0.8083, 0.3737], ["H", "2i", 0.4761, 0.0861, 0.8221], ["H", "2i", 0.5204, 0.8447, 0.9191]], "relaxed_in": "r²SCAN+rVV10", "starting_structure": "a measured one from the Crystallography Open Database"}, "ground_state": {"method": "r²SCAN+rVV10", "program": "dft", "energy_above_hull_meV_per_atom": 257, "magnetic_order": "ferromagnetic", "kind_of_order_is_decided_in_this_method": false}, "notes_on_the_results": {"notes": ["The electrons settled in another state when they were calculated again.", "The remaining notes are on the crystal's structure and ground state.", "Its volume ends 6% smaller than in the measured structure from which it began. The calculation leaves out thermal and zero-point expansion.", "The magnetic order is undecided, since the lowest states are too close to rank with confidence."]}, "run_times": {"this_calculation": ["r²SCAN+rVV10 single point with electric field gradients, with its SCF unconverged, 6 runs (65 atoms, 96 k-points, spin-polarised): 10 to 23 min each on 16 vCPUs (AMD EPYC), summing to 1.7 h.", "r²SCAN+rVV10 single point with electric field gradients, 3 runs (65 atoms, 96 k-points, spin-polarised): 20 to 31 min each on 32 vCPUs (AMD EPYC), summing to 80 min.", "Together these used 69 vCPU-hours."]}}